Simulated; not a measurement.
{"formula": "NbTeBr3", "space_group": "P2/c", "property": "spin–orbit splittings at the band edges", "method": {"name": "r²SCAN with spin–orbit coupling", "program": "dft", "known_error": "In our tests on 11 semiconductors with no atom heavier than tellurium, r²SCAN's split-off energies were typically 5% under the measured ones (in Carrier and Wei, arXiv:cond-mat/0403409), while its gaps are usually too narrow, and its spin splittings have had only one test against measurement (Sakano et al., arXiv:1205.3005)."}, "notes": ["The bands, and so the gap, were made self-consistent with spin–orbit coupling, with no atom moved.", "The crystal has an inversion, which with time reversal keeps every level twofold, so no band's spins are split.", "Coordinates of k are in the reciprocal axes of the conventional cell."], "caution": "The crystal's structure or ground state is in some doubt; see the notes after the results.", "values": {"r²SCAN_gap_without_the_coupling_eV": 0.87, "r²SCAN_gap_with_the_coupling_eV": 0.87, "valence_top_at": "zone-boundary point k = (0, 0.5, 0)", "conduction_bottom_at": "zone-boundary point k = (0.5, 0.5, 0)", "valence_spin_splitting_meV": 0, "valence_spin_splitting_coefficient_α_eV_Å": 0, "conduction_spin_splitting_meV": 0, "conduction_spin_splitting_coefficient_α_eV_Å": 0}, "structure": {"cell": {"a": 6.655, "b": 7.164, "c": 12.602, "beta": 97.61}, "sites": [["Nb", "4g", 0.0687, 0.1476, 0.1475], ["Te", "4g", 0.1878, 0.434, 0.3044], ["Br", "4g", 0.1518, 0.1799, 0.5456], ["Br", "4g", 0.2539, 0.047, 0.8037], ["Br", "4g", 0.3613, 0.2847, 0.0615]], "relaxed_in": "r²SCAN+rVV10", "starting_structure": "a calculated one from the Materials Project"}, "ground_state": {"method": "r²SCAN+rVV10", "program": "dft", "energy_above_hull_meV_per_atom": 0, "magnetic_order": "none"}, "notes_on_the_results": {"notes": ["Without the coupling, neither edge is a threefold level that lies clear of the other bands, so no split-off energy is given.", "The remaining notes are on the crystal's structure and ground state.", "At its size, the gap in r²SCAN+rVV10 is typically 20 to 40% too narrow, by our tests, and can be under half the real one."]}, "run_times": {"this_property": ["r²SCAN single point (20 atoms, 18 k-points): 15 s on 4 vCPUs (AMD EPYC).", "r²SCAN single point (20 atoms, 72 k-points): 13 s on 16 vCPUs (AMD EPYC).", "r²SCAN single point with band energies, 2 runs (20 atoms, 40 k-points): 12 s (bands at 15 k-points) and 20 s (bands at 66 k-points) on 16 vCPUs (AMD EPYC).", "r²SCAN+SOC single point with band energies (20 atoms, 24 k-points, with a search for the band edges over many further k-points): 31 s on 16 vCPUs (AMD EPYC).", "Together these used 21 vCPU-minutes."]}}